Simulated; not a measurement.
{"formula": "SbSI", "space_group": "Pnma", "property": "lattice thermal conductivity", "of": {"temperature_K": 300}, "method": {"name": "the phonons' Boltzmann equation with three-phonon, four-phonon and isotope scattering, and wave-like tunnelling between branches, on forces from r²SCAN+rVV10", "program": "The DFT code, phono3py 4.13 and FourPhonon 1.3, with our own scripts for the force constants", "known_error": "In our test of r²SCAN+rVV10 near 300 K on 14 crystals of layers or chains, and none of molecules, it was typically a factor of 1.4 from the measured value, and mostly too high."}, "notes": ["The conductivity is a mean over directions, for the perfect lattice as it is at 0 K, whether or not that survives to this temperature.", "The force constants were fitted to the forces in 118 randomly displaced supercells, with Born charges found by perturbation theory with r²SCAN.", "Across weak bonds the value is the least sure: in three layered crystals, other random supercells moved it by 11 to 24%, and the ratio of the best direction to the worst by up to 37%.", "The strongest bonds set the cubic forces' share, which says little of a loosely held atom.", "The carriers' medians are weighted by the heat that each mode carries, and that of the free path needn't be the product of the other two. These medians follow whichever modes still carry the heat, so more scattering can raise them.", "The carriers' speed along a direction is only its part that way, and the figures that name no direction are of the mean.", "Branches are counted from the lowest at each wavevector.", "The phonons' mesh has 735 wavevectors, and a listed mode's share of the heat is that of all its equivalent wavevectors together. The modes nearest Γ also stand for the longer waves that the mesh misses, so their shares, and those of the lowest frequencies, depend on the mesh.", "Tunnelling between branches is in the conductivity, and is left out of the shares of the heat and of the medians.", "Wavevectors q are in the reciprocal axes of the conventional cell.", "The values leave out spin–orbit coupling.", "The remaining notes are on the crystal's structure and ground state.", "The gap in r²SCAN+rVV10 is typically 20 to 30% too narrow, by our tests.", "With spin–orbit coupling a gap in r²SCAN+rVV10 is usually too narrow, so it needn't be nearer the real one than the gap without."], "caution": "The crystal's structure or ground state is in some doubt; see the notes after the results.", "structure": {"cell": {"a": 8.632, "b": 4.086, "c": 10.234}, "sites": [["Sb", "4c", 0.1174, 0.25, 0.1239], ["S", "4c", 0.3459, 0.25, 0.4549], ["I", "4c", 0.0092, 0.25, 0.6731]], "relaxed_in": "r²SCAN+rVV10", "starting_structure": "a measured one from the Crystallography Open Database"}, "values": {"conductivity_W_per_m_K": 1.5, "conductivity_by_axis_W_per_m_K": {"a": 0.51, "b": 3.4, "c": 0.61}, "isotopically_pure_conductivity_W_per_m_K": 1.5, "conductivity_in_100_nm_grains_W_per_m_K": 1.3, "conductivity_by_axis_within_one_100_nm_grain_W_per_m_K": {"a": 0.41, "b": 2.9, "c": 0.46}, "frequency_below_which_heat_is_carried_in_100_nm_grains_cm-1": {"50%": 42, "90%": 102}, "percent_of_heat_by_the_lowest_three_branches_in_100_nm_grains": 44, "lattice_thermal_diffusivity_mm2_per_s": 1.1, "isochoric_heat_capacity_MJ_per_m3_K": 1.31, "heat_carriers": {"median_free_path_nm": 12, "median_speed_km_per_s": 1.5, "median_lifetime_ps": 8.2, "percent_of_heat_capacity_that_carries_half_the_heat": 3.6}, "heat_carriers_along_the_best_direction": {"median_speed_km_per_s": 1.5, "median_lifetime_ps": 7.4, "percent_of_heat_capacity_that_carries_half_the_heat": 3.4}, "heat_carriers_along_the_worst_direction": {"median_speed_km_per_s": 0.88, "median_lifetime_ps": 12, "percent_of_heat_capacity_that_carries_half_the_heat": 0.63}, "frequency_below_which_heat_is_carried_cm-1": {"50%": 38, "90%": 96}, "percent_of_heat_by_frequency_cm-1": {"0 to 20": 20, "20 to 40": 33, "40 to 60": 22, "60 to 80": 10, "80 to 100": 7, "100 to 120": 2, "120 to 140": 2, "140 to 160": 0, "over 160": 5}, "percent_of_heat_by_branch": {"1": 18, "2": 16, "3": 16, "4": 9, "5": 6, "6": 4, "7 to 36": 31}, "modes_that_carry_the_most_heat": [{"branch": 3, "at": "q = (0, 1/15, 0)", "equivalent_wavevectors": 2, "frequency_cm-1": 19, "speed_km_per_s": 3.4, "lifetime_ps": 34, "percent_of_heat": 1.9}, {"branch": 3, "at": "q = (0, 0, 1/7)", "equivalent_wavevectors": 2, "frequency_cm-1": 12, "speed_km_per_s": 2.4, "lifetime_ps": 84, "percent_of_heat": 1.8}, {"branch": 3, "at": "q = (1/7, 1/15, 1/7)", "equivalent_wavevectors": 8, "frequency_cm-1": 25, "speed_km_per_s": 2.8, "lifetime_ps": 12, "percent_of_heat": 1.3}, {"branch": 3, "at": "q = (0, 1/15, 1/7)", "equivalent_wavevectors": 4, "frequency_cm-1": 23, "speed_km_per_s": 3.1, "lifetime_ps": 16, "percent_of_heat": 1.2}, {"branch": 2, "at": "q = (0, 1/15, 1/7)", "equivalent_wavevectors": 4, "frequency_cm-1": 12, "speed_km_per_s": 1.6, "lifetime_ps": 58, "percent_of_heat": 1.2}, {"branch": 3, "at": "q = (1/7, 1/15, 0)", "equivalent_wavevectors": 4, "frequency_cm-1": 22, "speed_km_per_s": 3.0, "lifetime_ps": 17, "percent_of_heat": 1.2}, {"branch": 1, "at": "q = (1/7, 1/15, 1/7)", "equivalent_wavevectors": 8, "frequency_cm-1": 13, "speed_km_per_s": 1.6, "lifetime_ps": 34, "percent_of_heat": 1.2}, {"branch": 3, "at": "q = (1/7, 0, 1/7)", "equivalent_wavevectors": 4, "frequency_cm-1": 16, "speed_km_per_s": 2.1, "lifetime_ps": 28, "percent_of_heat": 1.0}], "heat_capacity_weighted_anharmonic_linewidth_percent_of_frequency": 3.3, "cubic_forces_at_classical_thermal_displacements_percent_of_harmonic": 17, "four_phonon_percent_of_heat_carrying_phonons_scattering": 14, "tunnelling_percent_of_conductivity": 7}, "ground_state": {"method": "r²SCAN+rVV10", "program": "dft", "energy_above_hull_meV_per_atom": 0, "magnetic_order": "none"}, "notes_on_the_results": {"notes": ["The conductivity would be 21% higher without four-phonon scattering, and 8% lower in the relaxation-time approximation.", "Our own correction for the longest sound waves, which phono3py's mesh samples poorly, gives 7% of the conductivity.", "The grains' walls are taken to scatter every phonon. The conductivity in grains includes 0.10 W/(m K) of tunnelling, which was calculated again with the walls' scattering added to the modes' widths. The values by axis within one grain include tunnelling.", "Tunnelling isn't calculated again for the mean values without four-phonon scattering and with one isotope of each element, but is held at 0.10 W/(m K).", "By the fitted force constants, the lowest optical mode at Γ is 26 cm⁻¹, moving the atoms mostly along b, with 86% of its kinetic energy on Sb; and the lowest mode of the waves that double the cell, at q = (1/2, 0, 0), is 20 cm⁻¹, moving the atoms mostly along c, with 47% of its kinetic energy on I, 42% on Sb and 11% on S. Under 40 cm⁻¹ the fit can be off by tens of cm⁻¹, and can hide a weak instability. A mode can be low because its atoms are heavy, so these shares needn't show which atom is held most loosely.", "A separate calculation of its harmonic spectrum, by frozen waves, found no imaginary mode at its own wavevectors.", "The remaining notes are on the crystal's structure and ground state.", "Only estimates put some other structures of this formula higher, so one may still be lower. They rest on stored DFT results in the DFT code's r²SCAN, shifted by a fit to the scale of the DFT code's r²SCAN+rVV10. Only the shift depends on structures that a learned potential relaxed."]}, "run_times": {"this_property": ["Drawing of randomly displaced supercells: 3 s on 4 vCPUs (AMD EPYC).", "r²SCAN+rVV10 single point, 122 runs: from 9 s (36 atoms, 2×2×2 k-mesh) to 54 s (60 atoms, 18 k-points) on 16 vCPUs, summing to 35 min.", "r²SCAN DFPT permittivity and Born charges with their ground state (12 atoms, 40 k-points, further k-points of its own for the field's response): 70 s on 16 vCPUs (AMD EPYC).", "phono3py and FourPhonon, phonon Boltzmann transport with three-phonon scattering and randomly sampled four-phonon processes, after a fit of force constants to given forces (12 atoms, 735 three-phonon q-points): 3.4 min on 16 vCPUs (AMD EPYC).", "Together these used 10 vCPU-hours."]}}